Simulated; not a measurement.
{"material": "amorphous Ge₃₈S₃₂Te₃₀", "family": "selector and phase-change alloys", "design": {"base": "Ge", "second": "S", "second_percent": 32, "third": "Te", "third_percent": 30, "fourth": null, "fourth_percent": 0}, "nominal_atomic_percent": {"Ge": 38.0, "S": 32.0, "Te": 30.0}, "method": "A learned potential (a NEP) cooled 6 melts of about 100 atoms (starting temperature 1200 K) at 0.7 K/ps, under 0.3 GPa, and another, PET-MAD, annealed them. r²SCAN+rVV10 then relaxed each glass's atoms and volume at 0 K. The melts were cooled under a load, which was chosen to bring six trial glasses near their measured densities. So fast a quench leaves more disorder than a real glass has, and the composition may really crystallise or unmix. VASP then calculated the cells in r²SCAN+rVV10 at one k-point, without spin. A cell counts as relaxed if no force is over 0.15 eV/Å. A learned potential proposes how the ions follow a strain or a field, and directions in which it slides are pinned. That can leave one cell's modulus a fifth too high. The moduli are Voigt's averages, an upper bound. Neighbours are counted within 0.4 Å of the sum of their covalent radii but not across four-membered rings, and their means are over the atoms. The mean bond length averages each kind of bond's median. The formation energy is from the elements' crystals and molecules, whose runs had their own cutoff and k-meshes, with no correction. The electrons' responses are plain r²SCAN's. The spectrum is of independent electrons on a finer mesh, with the empty bands raised by HSE06's shift. Tauc's line is fitted where α is 100,000 to 400,000 per cm. The index is at 1550 nm, from that spectrum alone. The index leaves out the defects' absorption, below the Tauc gap or under 0.25 eV in r²SCAN. A nearly gapless cell's index can be a fifth from the others'.", "check_against_measurements": {"summary": "Against measurements on chalcogenide films and glasses, this method's mean error, and its root-mean-square error in a change, were: density 3% low and 4% (32 cases, and 1 with no value); Young's modulus 14% low and 20% (32 cases); index 7% high and 11% (18 cases); dielectric constant κ 4% high and 24% (8 cases, and 2 with no value); Tauc gap 22% low and 29% (27 cases). Over amorphous materials of all sorts, they were 1% high and 2% for 50 bond lengths, and 1% high and 13% for 53 coordination numbers. Between like materials the Tauc gap did no better than predicting no change. There were too few cases to judge dielectric constant κ. No formation energy or thermal conductivity was compared.", "properties": {"density": {"bar": "met", "least_change_taken_as_resolved": "10%"}, "Young's modulus": {"bar": "missed, with an error in a change of 20%, against a bar of 13% and 44% for predicting no change", "least_change_taken_as_resolved": "22%"}, "refractive index": {"bar": "missed, with an error in a change of 11%, against a bar of 3.5% and 22% for predicting no change", "least_change_taken_as_resolved": "13%"}, "mean bond length": {"bar": "missed, with an error in a change of 2.7% among films, against a bar of 2% and 22% for predicting no change", "least_change_taken_as_resolved": "4%"}, "mean coordination number": {"bar": "missed, with an error in a change of 13% (15% among films), against a bar of 10% and 69% for predicting no change", "least_change_taken_as_resolved": "17%"}}, "failed": {"Tauc gap, between like materials": "an error in a change of 29%, against a bar of 9% and 24% for predicting no change"}}, "remarks": ["Tauc's line is fitted to the cells' mean r²SCAN spectrum of independent electrons, raised by that much, where α is 100,000 to 400,000 cm⁻¹."], "density_g_per_cm3": {"mean": 4.321, "standard_error": 0.036, "cells": 6}, "youngs_modulus_gpa": {"mean": 22.997, "standard_error": 0.928, "cells": 6}, "refractive_index": {"mean": 3.214, "standard_error": 0.073, "cells": 4}, "static_dielectric_constant": {"mean": 15.551, "standard_error": 1.101, "cells": 3}, "tauc_gap_ev": {"mean": 0.906, "standard_error": 0.087, "cells": 4}, "mean_coordination": {"mean": 2.743, "standard_error": 0.01, "cells": 6}, "mean_bond_length_angstrom": {"mean": 2.457, "standard_error": 0.003, "cells": 6}, "formation_energy_ev_per_atom": {"mean": -0.103, "standard_error": 0.003, "cells": 6}, "reuss_lower_bound_on_youngs_modulus_gpa": 20.684, "neighbours": {"Ge": {"Ge": {"number": 0.412, "median_distance_angstrom": 2.52}, "S": {"number": 1.737, "median_distance_angstrom": 2.255}, "Te": {"number": 1.522, "median_distance_angstrom": 2.647}}, "S": {"Ge": {"number": 2.062, "median_distance_angstrom": 2.255}}, "Te": {"Ge": {"number": 1.928, "median_distance_angstrom": 2.647}, "Te": {"number": 0.356, "median_distance_angstrom": 2.783}}}, "spectrum": {"note": "Near and below the gap it includes the defect states that so fast a quench leaves.", "photon_energy_ev": [0.4, 0.9, 1.4, 1.9, 2.4, 2.9, 3.4, 3.9], "epsilon_2": [0.0, 0.53, 2.474, 4.924, 6.494, 7.843, 8.696, 9.172]}, "notes_on_the_results": {"remarks": ["Cell 1 gave no response to a field. The electrons didn't reach self-consistency.", "HSE06's highest filled and lowest empty levels at Γ, which may be a defect's, lie 1.17, 1.09, 0.84, 0.64 eV apart in the cells. It puts the six levels on each side of the gap 0.41 eV further apart, on average, than r²SCAN does.", "The cells' own indices are 3.019, 3.266, 3.370, 3.193, and those cells' mean density is 4.307 g/cm³."]}, "run_times": ["melt and quench on a learned NEP in LAMMPS, and an anneal on PET-MAD-S 1.6, 6 runs (100 atoms): 771 to 1,699 s each on 4 vCPUs (AMD EPYC, Intel Xeon).", "r²SCAN+rVV10 relaxation in VASP, 6 runs (100 atoms): 484 to 1,512 s each on 16 vCPUs (AMD EPYC, Intel Xeon).", "r²SCAN response to a field in VASP, with no result: 10,956 s on 16 vCPUs (AMD EPYC).", "r²SCAN+rVV10 elastic constants in VASP, 6 runs (100 atoms): 891 to 1,685 s each on 16 vCPUs (AMD EPYC, Intel Xeon).", "HSE06 levels in VASP, 4 runs (100 atoms): 195 to 275 s each on 16 vCPUs (AMD EPYC, Intel Xeon).", "r²SCAN optical spectrum in VASP, 4 runs (100 atoms): 588 to 761 s each on 16 vCPUs (AMD EPYC, Intel Xeon).", "r²SCAN response to a field in VASP, 3 runs (100 atoms): 1,357 to 2,914 s each on 16 vCPUs (AMD EPYC, Intel Xeon).", "r²SCAN+rVV10 force constants in VASP, 3 runs (100 atoms): 563 to 778 s each on 16 vCPUs (AMD EPYC)."]}